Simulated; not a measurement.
{"formula": "Sc3Ru2Zn", "space_group": "P4/mmm", "property": "phonon-limited electrical resistivity", "method": {"name": "Harmonic phonons and their coupling to the electrons by linear response in r²SCAN, without spin–orbit coupling, and then the Boltzmann equation, whose result our own script scales to the converged plasma energy", "program": "dft", "known_error": "In our tests it gave 0.35 to 1.6 times the measured resistivities of 37 compounds, and typically 0.85 times."}, "notes": ["The mesh of phonons stands for a supercell 13 Å wide. The electrons' smearing of 0.4 eV, with which the phonons were calculated, can hide a weak charge-density wave. For the sums over the Fermi surface, the phonons and their coupling were interpolated onto a much denser mesh.", "The resistivity that is given without an axis is the inverse of the conductivity's mean over directions, the mean free path is a mean too, and the plasma energy a root mean square.", "In our tests on 20 superconductors, λ in r²SCAN was typically 1.5 times the value inferred from experiment."], "caution": "Some of these results are doubtful; see the notes after them.", "values": {"resistivity_300K_microohm_cm": 11, "resistivity_by_axis_300K_microohm_cm": {"a": 11, "c": 12}, "resistivity_rise_300K_percent_per_K": 0.36, "resistivity_77K_microohm_cm": 1.8, "resistivity_of_8nm_wire_along_best_of_three_axes_300K_microohm_cm": 18, "current_weighted_mean_free_path_300K_nm": 9.4, "drude_lifetime_300K_fs": 13, "electronic_thermal_conductivity_by_wiedemann_franz_300K_W_per_m_K": 64, "plasma_energy_eV": 5.8, "plasma_energy_by_axis_eV": {"a": 5.7, "c": 5.9}, "root_mean_square_fermi_speed_1e6_m_per_s": 0.59, "states_of_both_spins_at_fermi_level_per_eV_per_atom": 0.62, "electron_phonon_coupling_lambda": 0.35, "transport_electron_phonon_coupling": 0.35, "phonon_energy_below_which_half_of_the_transport_coupling_lies_meV": 15, "phonon_energy_below_which_half_of_the_resistivity_at_77K_lies_meV": 12}, "structure": {"cell": {"a": 3.243, "c": 9.749}, "sites": [["Sc", "1a", 0, 0, 0], ["Sc", "2g", 0, 0, 0.3168], ["Ru", "2h", 0.5, 0.5, 0.1666], ["Zn", "1d", 0.5, 0.5, 0.5]], "relaxed_in": "r²SCAN", "starting_structure": "a calculated one, made by putting other elements into a structure from the Materials Project or the Crystallography Open Database and relaxing it with the learned potential PET-OMat"}, "ground_state": {"method": "r²SCAN", "program": "dft", "energy_above_hull_meV_per_atom": 1, "magnetic_order": "none"}, "notes_on_the_results": {"notes": ["In μΩ cm, the resistivity is 1207 times the transport coupling, λ_tr, over the square of the plasma energy in eV, times 0.96 for how fully 300 K excites the phonons, and times 0.95 for the rest: the current favours the states that scatter least, and the bands change within kT of the Fermi level. The rise with temperature and the value at 77 K are by Ziman's formula, which at 77 K lay 10 to 80% above the full Boltzmann equation in our tests.", "The wire is a square one along c, the best of three directions at right angles, whose walls scatter every electron diffusely. Wires in other directions may differ: in our two tests on cubic metals, they gave up to 7% more in NiAl, and about twice as much in ReO₃.", "The mean free path isn't scaled to the converged plasma energy, and its convergence with the mesh for the Fermi surface wasn't checked. With an eighth of the points on the mesh for the Fermi surface, the resistivity comes out within 1%, and the wire's differs by under 1%. The full mesh's density of states is within 3% of the converged one. The phonons' own mesh wasn't refined. At q = (0, 0, 0.5), q = (0.5, 0, 0.5) and q = (0.5, 0.5, 0.5) in the reciprocal axes of the cell that is given, where a distortion would double the primitive cell, the phonons are merely interpolated, so an instability there could be missed."]}, "run_times": {"this_property": ["r²SCAN single point, 2 runs (6 atoms): 7 s (100 k-points) and 22 s (864 k-points) on 4 vCPUs (Intel Xeon).", "r²SCAN relaxation (6 atoms, 384 k-points, 4 steps): 9 s on 4 vCPUs (Intel Xeon).", "r²SCAN DFPT electron–phonon coupling with its ground state, Boltzmann resistivity and Eliashberg equations (6 atoms, 432 k-points, 16-point q-mesh, 8,192-point fine k- and q-mesh): 20 min on 60 vCPUs (Intel Xeon).", "Together these used 20 vCPU-hours."]}}